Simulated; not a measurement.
{"formula": "SrIrPdGaSn", "space_group": "P4/nmm", "property": "Mössbauer parameters", "of": {"nucleus": "119Sn"}, "method": {"name": "r²SCAN", "program": "dft", "known_error": "In our tests its isomer shifts missed 27 measured ones by 0.12 mm/s on average, and its splittings were typically a quarter off, and too large for tin(II)."}, "notes": ["The parameters are for atoms at rest. Velocities are for the γ ray of 23.87 keV. The splitting has the sign of eQVzz, for the excited level's tabulated quadrupole moment Q of −132 mb (Stone, IAEA, INDC(NDS)-0833, 2021).", "The isomer shift is against CaSnO₃ or SnO₂, from the density at the nucleus by a straight line that is fitted to the measured shifts of 27 sites. How well it ranks similar crystals hasn't been tested.", "Spin–orbit coupling is left out, which can move the gradients at and beside Ir and Sn. In our tests it moved some heavy elements' by next to nothing, and Bi's in Bi₂Se₃ by over half."], "values": {"sites": {"Sn": {"isomer_shift_mm_per_s": 1.64, "quadrupole_splitting_mm_per_s": 0.45, "Vzz_1e21_V_per_m2": -5.45, "asymmetry": 0, "Vzz_axis": "along c"}}}, "structure": {"origin_choice": 2, "cell": {"a": 4.55, "c": 10.16}, "sites": [["Sr", "2c", 0.25, 0.25, 0.2354], ["Ir", "2c", 0.25, 0.25, 0.6394], ["Pd", "2a", 0.75, 0.25, 0], ["Ga", "2c", 0.25, 0.25, 0.8822], ["Sn", "2b", 0.75, 0.25, 0.5]], "relaxed_in": "r²SCAN", "starting_structure": "a calculated one from the Open Quantum Materials Database"}, "ground_state": {"method": "r²SCAN", "program": "dft", "energy_above_hull_meV_per_atom": 51, "magnetic_order": "none"}, "notes_on_the_results": {"notes": ["By Löwdin's projections, Sn's valence shell holds 1.32 s and 2.62 p electrons, of which the p orbital along the axis of Vzz holds 0.95 electrons, and the two across it 0.84 each on average. These counts move charge from anions to cations, so they compare only between sites with like neighbours, and to about 0.03 electron. In our tests an imbalance of under 0.2 electron followed the gradient poorly. In a few test crystals an s electron was worth about +3.6 mm/s of shift, and a p electron −0.4."]}, "run_times": {"this_property": ["r²SCAN single point with electric field gradients, 2 runs (10 atoms): 9 s (968 k-points) and 15 s (1,960 k-points) on 16 vCPUs (AMD EPYC).", "r²SCAN single point (10 atoms, 432 k-points): 20 s on 4 vCPUs (AMD EPYC).", "Together these used 7.7 vCPU-minutes."]}}